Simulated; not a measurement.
{"formula": "CuI", "space_group": "P-3m1", "property": "surface energy and band edges", "of": {"face": "(0 1 -1 1)", "termination": "Cu, with I at 0.52 Å beneath it as cut"}, "method": {"name": "r²SCAN+rVV10 on a slab, with HSE06 for the band edges that are marked so", "program": "dft", "known_error": "In our tests on ten faces, ionisation energies were on average 0.4 eV off in HSE06 and 0.8 in r²SCAN, and up to 1.1 and 1.7 too low (MgO), and seven faces' affinities 0.3 and 0.4 eV off on average, and up to 0.9 and 1.2; the surface energy is untested."}, "notes": ["The band edges are the crystal's own, and leave out the face's states in the gap.", "Layers, chains or molecules can stay where the learned potential left them, with forces under the limit, so the outer atoms' moves are unsure.", "The cut breaks 6.1 Cu–I (2.67 Å) bonds per nm², besides 3.0 Cu–Cu (2.72 Å) contacts, for the two new faces together.", "The slab is bare and stoichiometric. A learned potential (PET-OMat) chose its cut and starting positions, from which r²SCAN+rVV10 relaxed it, with its middle held. A reconstruction may have been missed.", "The remaining notes are on the crystal's structure and ground state.", "r²SCAN binds monovalent Cu in halides too weakly against divalent Cu and the metal, by 0.3 to 0.5 eV for each Cu atom in our tests against measurement. So it makes the real CuCl, CuBr and CuI unstable, and halides with less Cu too stable.", "r²SCAN+rVV10 puts Cu's and Ag's filled d levels too high, so such a compound's gap is typically 1 to 2 eV too narrow, and can close.", "With spin–orbit coupling a gap in r²SCAN+rVV10 is usually too narrow, so it needn't be nearer the real one than the gap without."], "caution": "Some of these results are doubtful; see the notes after them.", "values": {"surface_energy_J_per_m2": 0.2, "ionisation_energy_eV": 5.23, "electron_affinity_eV": 3.14, "ionisation_energy_hse06_eV": 5.81, "electron_affinity_hse06_eV": 2.87, "gap_at_face_eV": 1.63, "filled_surface_states_above_valence_top_eV": 0.21, "empty_surface_states_below_conduction_bottom_eV": 0.25, "tensile_surface_stress_averaged_over_directions_N_per_m": 0.1, "outer_atoms_move_out_from_slab_middle_A": {"Cu": -1.06}}, "measured": ["Measured on CuI (F-43m): electron affinity 3 eV.", "Measured on CuI (F-43m): ionisation energy 6 eV (photoemission threshold).", "Measured on CuI (F-43m): ionisation energy 5.2 eV."], "structure": {"cell": {"a": 4.095, "c": 7.211}, "sites": [["Cu", "2d", "1/3", "2/3", 0.0927], ["I", "2d", "1/3", "2/3", 0.7356]], "relaxed_in": "r²SCAN+rVV10", "starting_structure": "a calculated one from the Open Quantum Materials Database", "slab": {"atoms": 28, "thickness_A": 22.3, "surface_cell": {"a": 4.1, "b": 8.29, "gamma": 104.3}}}, "ground_state": {"method": "r²SCAN+rVV10", "program": "dft", "energy_above_hull_meV_per_atom": 13, "magnetic_order": "none"}, "notes_on_the_results": {"notes": ["Relaxing forms new Cu–Cu bonds of 2.77 Å in place of severed ones.", "It moves Cu atoms by up to 1.1 Å, so the values are of a face that has rearranged, and may no longer end as it was cut.", "The values leave out spin–orbit coupling, which takes the crystal's gap from 2.09 to 1.86 eV, and can move both band edges."]}, "run_times": {"this_property": ["The learned potential PET-OMat, first guess at the structure, which DFT may not use (4 atoms): 8 s on 4 vCPUs (AMD EPYC).", "The learned potential PET-OMat, screening and relaxations of candidate slabs, 3 runs (at most 128 atoms): from 48 s (1 face) to 2.0 min (12 faces) on 16 vCPUs, summing to 3.9 min.", "r²SCAN+rVV10 relaxation in a fixed cell, 2 runs (16 k-points, cell with vacuum): 10 s (8 atoms, 4 steps) and 10 s (12 atoms, 2 steps) on 4 vCPUs.", "r²SCAN+rVV10 relaxation in a fixed cell, 4 runs (cell with vacuum): from 20 s (28 atoms, 12 k-points, 5 steps) to 26 s (20 atoms, 8 k-points, 8 steps) on 16 vCPUs (AMD EPYC), summing to 92 s.", "r²SCAN+rVV10 single point, 9 runs: from 5 s (4 atoms, 100 k-points) to 34 s (20 atoms, 15 k-points, cell with vacuum) on 4 vCPUs, summing to 2.0 min.", "r²SCAN+rVV10 single point, 3 runs (15 k-points, cell with vacuum): from 13 s to 19 s (both of those: 28 atoms) on 16 vCPUs (AMD EPYC), summing to 46 s.", "r²SCAN+rVV10 single point with band energies, 3 runs: from 6 s (4 atoms, 144 k-points, bands at 1 k-point) to 31 s (12 atoms, 25 k-points, bands at 16 k-points, cell with vacuum) on 4 vCPUs, summing to 43 s.", "r²SCAN+rVV10 single point with band energies, 2 runs (28 atoms, 15 k-points, cell with vacuum): 33 s (bands at 26 k-points) and 43 s (bands at 35 k-points) on 16 vCPUs (AMD EPYC).", "HSE06 single point with band energies (4 atoms, 144 k-points, bands at 1 k-point): 17 s on 16 vCPUs (AMD EPYC).", "HSE06 single point, 3 runs (cell with vacuum): from 8 s (8 atoms, 9 k-points) to 33 s (20 atoms, 6 k-points) on 16 vCPUs (AMD EPYC), summing to 67 s.", "Together these used 2.6 vCPU-hours.", "These runs were for 3 cuts of its faces together."]}}